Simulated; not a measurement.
{"formula": "La2Pt3InSn4", "space_group": "P-4m2", "property": "electric field gradients and quadrupole couplings", "method": {"name": "r²SCAN", "program": "dft", "known_error": "These runs use's own PAW data, which differ from the ground state's."}, "notes": ["The gradients are for atoms at rest. Vzz is the tensor's principal value of largest size. A coupling is the size of eQVzz/h, for the isotope's tabulated quadrupole moment Q (Stone, IAEA, INDC(NDS)-0833, 2021). A site's number counts its element's sites in the structure's order.", "Spin–orbit coupling is left out, which can move the gradients at and beside Pt, In and Sn. In our tests it moved some heavy elements' by next to nothing, and Bi's in Bi₂Se₃ by over half."], "caution": "Some of these results are doubtful; see the notes after them.", "values": {"sites": {"La": {"Vzz_1e21_V_per_m2": 6.51, "asymmetry": 0.35, "isotope": "139La", "quadrupole_coupling_size_MHz": 32.4, "highest_NQR_line_MHz": 6.86}, "Pt1": {"Vzz_1e21_V_per_m2": -13.5, "asymmetry": 0.0, "Vzz_axis": "along c"}, "Pt2": {"Vzz_1e21_V_per_m2": -4.2, "asymmetry": 0.29, "Vzz_axis": "along c (towards a neighbouring Sn)"}, "In": {"Vzz_1e21_V_per_m2": -10.6, "asymmetry": 0.0, "isotope": "115In", "quadrupole_coupling_size_MHz": 197, "highest_NQR_line_MHz": 32.8}, "Sn1": {"Vzz_1e21_V_per_m2": -10.9, "asymmetry": 0.0}, "Sn2": {"Vzz_1e21_V_per_m2": -11.3, "asymmetry": 0.0}, "Sn3": {"Vzz_1e21_V_per_m2": 5.1, "asymmetry": 0.42}}}, "structure": {"cell": {"a": 4.564, "c": 11.299}, "sites": [["La", "2g", 0, 0.5, 0.2564], ["Pt", "1a", 0, 0, 0], ["Pt", "2g", 0, 0.5, 0.6245], ["In", "1b", 0.5, 0.5, 0], ["Sn", "1c", 0.5, 0.5, 0.5], ["Sn", "1d", 0, 0, 0.5], ["Sn", "2g", 0, 0.5, 0.8547]], "relaxed_in": "r²SCAN", "starting_structure": "a calculated one from the Alexandria database"}, "ground_state": {"method": "r²SCAN", "program": "dft", "energy_above_hull_meV_per_atom": 61, "magnetic_order": "none"}, "notes_on_the_results": {"notes": ["By Löwdin's projections in the DFT code, Pt1's d orbitals hold 9.14 electrons, and dxy + dx²−y² − (dxz + dyz)/2 − dz² is +0.05, with z along the axis of Vzz; Pt2's d orbitals hold 9.06 electrons, and dxy + dx²−y² − (dxz + dyz)/2 − dz² is −0.04, with z along the axis of Vzz. These counts move charge from anions to cations, so they compare only between sites with like neighbours, and to about 0.03 electron. A positive imbalance makes Vzz more positive, but uneven p orbitals, which aren't counted, often outweigh it.", "The gradient at Pt1 and Pt2 is what is left of large parts that cancel.", "At La, In, Sn1, Sn2 and Sn3, a coarser mesh of k-points may change the gradient by up to a quarter, or by 0.04 × 10²¹ V/m² where it is small.", "We haven't compared a gradient at Pt1 and Pt2 with measurement, so the known error doesn't cover it."]}, "run_times": {"this_property": ["r²SCAN single point with electric field gradients (10 atoms, 1,620 k-points): 2.0 min on 4 vCPUs (Intel Xeon).", "r²SCAN single point with electric field gradients on a coarser k-mesh as a check (10 atoms, 784 k-points): 72 s on 4 vCPUs (Intel Xeon).", "r²SCAN single point (10 atoms, 384 k-points): 44 s on 4 vCPUs (AMD EPYC).", "Together these used 16 vCPU-minutes."]}}